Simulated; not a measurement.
{"formula": "ScRuSn2", "space_group": "I4/mmm", "property": "Mössbauer parameters", "of": {"nucleus": "119Sn"}, "method": {"name": "r²SCAN", "program": "dft", "known_error": "In our tests its isomer shifts missed 27 measured ones by 0.12 mm/s on average, and its splittings were typically a quarter off, and too large for tin(II)."}, "notes": ["The parameters are for atoms at rest. Velocities are for the γ ray of 23.87 keV. The splitting has the sign of eQVzz, for the excited level's tabulated quadrupole moment Q of −132 mb (Stone, IAEA, INDC(NDS)-0833, 2021). A site's number counts its element's sites in the structure's order.", "The isomer shift is against CaSnO₃ or SnO₂, from the density at the nucleus by a straight line that is fitted to the measured shifts of 27 sites. How well it ranks similar crystals hasn't been tested.", "Spin–orbit coupling is left out, which can move the gradients at and beside Sn. In our tests it moved some heavy elements' by next to nothing, and Bi's in Bi₂Se₃ by over half."], "values": {"sites": {"Sn1": {"isomer_shift_mm_per_s": 2.52, "quadrupole_splitting_mm_per_s": -1.03, "Vzz_1e21_V_per_m2": 12.1, "asymmetry": 0.4, "Vzz_axis": "at right angles to c"}, "Sn2": {"isomer_shift_mm_per_s": 1.7, "quadrupole_splitting_mm_per_s": -1.01, "Vzz_1e21_V_per_m2": 12.2, "asymmetry": 0, "Vzz_axis": "along c"}}, "mean_isomer_shift_mm_per_s": 2.11}, "structure": {"cell": {"a": 4.419, "c": 16.786}, "sites": [["Sc", "4e", 0, 0, 0.144], ["Ru", "4d", 0, 0.5, 0.25], ["Sn", "4c", 0, 0.5, 0], ["Sn", "4e", 0, 0, 0.3409]], "relaxed_in": "r²SCAN", "starting_structure": "a calculated one from the Alexandria database"}, "ground_state": {"method": "r²SCAN", "program": "dft", "energy_above_hull_meV_per_atom": 79, "magnetic_order": "none"}, "notes_on_the_results": {"notes": ["By Löwdin's projections, Sn1's valence shell holds 1.58 s and 2.64 p electrons, of which the p orbital along the axis of Vzz holds 0.76 electrons, and the two across it 0.94 each on average; Sn2's valence shell holds 1.37 s and 2.78 p electrons, of which the p orbital along the axis of Vzz holds 0.83 electrons, and the two across it 0.98 each on average. These counts move charge from anions to cations, so they compare only between sites with like neighbours, and to about 0.03 electron. In our tests an imbalance of under 0.2 electron followed the gradient poorly. In a few test crystals an s electron was worth about +3.6 mm/s of shift, and a p electron −0.4."]}, "run_times": {"this_property": ["r²SCAN single point with electric field gradients (8 atoms, 2,700 k-points): 18 s on 16 vCPUs (Intel Xeon).", "r²SCAN single point with electric field gradients (8 atoms, 1,125 k-points): 34 s on 4 vCPUs (Intel Xeon).", "r²SCAN single point (8 atoms, 512 k-points): 32 s on 4 vCPUs (Intel Xeon).", "Together these used 9.2 vCPU-minutes."]}}